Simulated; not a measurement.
{"formula": "LiY3Si2O8F2", "space_group": "C2/c", "property": "band gap", "method": {"name": "HSE06, without phonons or spin–orbit coupling, but for the values that name the coupling", "program": "dft"}, "notes": ["Coordinates of k are in the reciprocal axes of the conventional cell."], "values": {"band_gap_eV": 7.15, "gap_type": "indirect", "valence_top_at": "zone-boundary point k = (1, 0, 0)", "conduction_bottom_at": "Γ", "least_direct_gap_eV": 7.28, "least_direct_gap_at": "Γ", "band_gap_with_spin_orbit_eV": 7.15}, "structure": {"cell": {"a": 17.666, "b": 4.882, "c": 11.624, "beta": 131.18}, "sites": [["Li", "4c", 0.25, 0.25, 0], ["Y", "4e", 0, 0.7147, 0.25], ["Y", "8f", 0.1237, 0.2978, 0.5917], ["Si", "8f", 0.1405, 0.2736, 0.2948], ["O", "8f", 0.036, 0.4142, 0.1401], ["O", "8f", 0.1324, 0.0579, 0.7876], ["O", "8f", 0.1495, 0.4219, 0.4298], ["O", "8f", 0.2243, 0.3954, 0.2908], ["F", "8f", 0.0748, 0.1086, 0.9792]], "relaxed_in": "r²SCAN", "starting_structure": "a measured one from the Crystallography Open Database"}, "ground_state": {"method": "r²SCAN", "program": "dft", "energy_above_hull_meV_per_atom": 0, "band_gap_eV": 6.02, "magnetic_order": "none"}, "notes_on_the_results": {"notes": ["Spin–orbit coupling doesn't change the gap in r²SCAN on this structure, and so is taken not to change HSE06's."], "on_the_method": {"known_error": "In our tests on 19 crystals other than halides to which it gave over 6 eV, HSE06 missed the measured gap, mostly an edge of absorption, by 0.65 eV on average, and was usually too narrow."}}, "run_times": {"this_property": ["HSE06 single point with band energies (32 atoms, 24 k-points, bands at 4 k-points): 37 s on 16 vCPUs (AMD EPYC).", "r²SCAN+SOC single point with band energies (32 atoms, 24 k-points, with a search for the band edges over many further k-points): 44 s on 16 vCPUs (AMD EPYC).", "Together these used 22 vCPU-minutes.", "Of these, the runs added for a study of the band edges with spin–orbit coupling (methods run: r²SCAN+SOC) used 12 vCPU-minutes.", "A calculation may also rest on runs that weren't added for it."]}}